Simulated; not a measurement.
{"formula": "Sc3Ir2In4", "space_group": "P-6", "property": "relaxed structure and formation energy", "method": {"name": "r²SCAN", "program": "dft", "known_error": "On alloys and other crystals with few anions or none in our tests, it missed measured formation enthalpies by 0.05 eV per atom and volumes by 1.5% on average. Its competing phases and elements may have used any of our builds. Put on one zero, their energies agreed within 0.13 meV per atom in nine of ten, but about one magnetic run in fifty ended in another state."}, "notes": ["A learned potential took the relaxation's first steps, and DFT finished it. No distortion of lower symmetry was looked for, except any that an order of spins or orbitals brings, so the crystal may be unstable against one.", "The values with spin–orbit coupling rest on a further run, with no atom moved and the spins started along c. All the others leave it out.", "The hull is built from a list of measured and predicted phases of these elements, in the same method. Most of those were relaxed by a learned potential and then loosely by DFT, which in a few left the potential's cell as it was.", "In our tests the cohesive energies of 22 transition metals missed by 0.4 eV per atom on average, and a compound carries its elements' errors in proportion.", "The states at the Fermi level are averaged over about 0.1 eV.", "A label such as Ir1 counts that element's sites, in the structure's order.", "The formation energy is relative to hcp Sc (ferromagnetic in r²SCAN, unlike the real metal; the moments lower that metal by about 40 meV per Sc atom), fcc Ir and tetragonal In.", "Our list of phases has no other structure of this formula, so none was compared."], "caution": "Some of these results are doubtful; see the notes after them.", "structure": {"cell": {"a": 7.814, "c": 3.415}, "sites": [["Sc", "3j", 0.0407, 0.4059, 0], ["Ir", "1a", 0, 0, 0], ["Ir", "1d", "1/3", "2/3", 0.5], ["In", "1f", "2/3", "1/3", 0.5], ["In", "3k", 0.2744, 0.27, 0.5]], "relaxed_in": "r²SCAN", "before_relaxation": {"source": "a calculated one, made by putting other elements into a structure from the Materials Project or the Crystallography Open Database and relaxing it with the learned potential PET-OMat", "space_group": "P-6", "cell": {"a": 7.788, "c": 3.545}, "sites": [["Sc", "3j", 0.0438, 0.4104, 0], ["Ir", "1a", 0, 0, 0], ["Ir", "1d", "1/3", "2/3", 0.5], ["In", "1f", "2/3", "1/3", 0.5], ["In", "3k", 0.27, 0.2674, 0.5]]}}, "values": {"formation_energy_eV_per_atom": -0.701, "energy_above_hull_meV_per_atom": 0, "cohesive_energy_eV_per_atom": 4.69, "band_gap_eV": 0.0, "states_at_fermi_level_per_eV_per_atom": 0.41, "unenhanced_sommerfeld_coefficient_mJ_per_K2_per_mol_of_atoms": 0.96, "density_g_per_cm3": 9.0, "volume_Å3_per_atom": 20.06, "magnetic_order": "ferromagnetic", "kind_of_order_is_decided_in_this_method": false, "net_moment_μB_per_formula_unit": 0.26, "formation_energy_with_spin_orbit_eV_per_atom": -0.699, "band_gap_with_spin_orbit_eV": 0.0, "states_at_fermi_level_with_spin_orbit_per_eV_per_atom": 0.4, "dimensions_of_bonding": 3, "is_polar": false, "nearest_neighbours_Å": {"Ir–In": 2.73, "Sc–Ir": 2.76, "In–In": 2.85}, "neighbours": {"Sc": "3 Ir (2 at 2.76 and 1 at 3.02 Å), 8 In at 3.05 to 3.32 Å and 2 Sc at 3.41 Å", "Ir1": "6 In at 2.73 Å and 3 Sc at 3.02 Å", "Ir2": "6 Sc at 2.76 Å and 3 In at 2.90 Å", "In1": "5 In (3 at 2.85 and 2 at 3.41 Å) and 6 Sc at 3.18 Å", "In2": "3 Ir (2 at 2.73 and 1 at 2.90 Å), 3 In (1 at 2.85 and 2 at 3.41 Å) and 6 Sc (2 at 3.05, 2 at 3.19 and 2 at 3.32 Å)"}, "shortest_distances_of_other_pairs_Å": {"Ir–Ir": 3.41}, "lowest_mixture_of_other_formulas": [{"formula": "ScIr", "space_group": "Pm-3m", "share_of_atoms": 0.4, "formation_energy_eV_per_atom": -1.122, "structure_is_from": "the Materials Project"}, {"formula": "ScIn3", "space_group": "Pm-3m", "share_of_atoms": 0.356, "formation_energy_eV_per_atom": -0.396, "structure_is_from": "the Materials Project"}, {"formula": "Sc2IrIn8", "space_group": "P4/mmm", "share_of_atoms": 0.244, "formation_energy_eV_per_atom": -0.395, "structure_is_from": "Alexandria"}], "energy_above_that_mixture_meV_per_atom": -15}, "notes_on_the_results": {"notes": ["Another state ties with parallel spins, which are shown by convention.", "The relaxed crystal is itself among the listed phases, one from our own calculations.", "The magnetic order is undecided, since the lowest states are too close to rank with confidence. DFT often gives a metal weak moments that the real one lacks, so this one's may not be real."]}, "run_times": {"relaxation_and_ground_state": ["r²SCAN single point, 4 runs (9 atoms): from 7 s (250 k-points, light settings) to 35 s (360 k-points, spin-polarised, light settings) on 4 vCPUs (AMD EPYC), summing to 83 s.", "r²SCAN single point, 6 runs (spin-polarised): from 17 s (9 atoms, 720 k-points) to 80 s (18 atoms, 180 k-points, light settings) on 16 vCPUs (AMD EPYC), summing to 4.0 min.", "r²SCAN relaxation (9 atoms, 275 k-points, spin-polarised, 6 steps): 29 s on 16 vCPUs (AMD EPYC).", "r²SCAN single point with band energies (9 atoms, 720 k-points, bands at 166 k-points, spin-polarised): 30 s on 16 vCPUs (AMD EPYC).", "r²SCAN single point with density of states (9 atoms, 144 k-points, 1,152-point k-mesh for the density of states, spin-polarised): 16 s on 16 vCPUs (AMD EPYC).", "r²SCAN+SOC single point with density of states (9 atoms, 144 k-points, 1,152-point k-mesh for the density of states): 47 s on 16 vCPUs (AMD EPYC).", "Together these used 1.7 vCPU-hours."]}}